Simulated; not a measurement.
{"material": "ZnO with Mg on 25% of the cation sites, with the dopants in quasi-random arrangement 2, stress-free", "series": ["ZnO with 12 Mg on cation sites, in a cell of 48 formula units, stress-free: the dopants' arrangement changes", "ZnO with n Mg on cation sites, in a cell of 48 formula units, with the dopants in quasi-random arrangement 2, stress-free: the number n changes"], "method": "Plane-wave PAW DFT in our DFT code, with static nuclei, in a neutral periodic cell of 48 formula units, Zn36Mg12O48. Structures were searched with the learned potential PET-MAD, which also proposed the steps, and relaxed on r²SCAN+rVV10's forces at the k-point (¼, ¼, ¼). Values in r²SCAN, PBEsol and LDA are each relaxed again in that functional, on its own lattice, and HSE06's are single points on the r²SCAN+rVV10 structures. Energies, gaps and charges are taken on four k-points that include Γ, after a search for lower electronic states, which also tries spin in the main method, and in the others if the gap is narrow. A gap is between the last filled and the first empty level there, a defect's included. The smooth cutoff is centred at 570 eV, or 510 eV in HSE06. The cell's size and c/a are free, and it keeps its hexagonal or cubic shape. The cations are in one fixed quasi-random arrangement. Coordinations are Hoppe's effective ones, with their weighted bond lengths. The layered structure is the wurtzite's own cell, relaxed with each column's mean buckling held at zero, so it needn't be a minimum. Rock salt and zinc blende have a quasi-random arrangement of their own. Two cells' levels are lined up by the mean electrostatic potential at their O atoms. There is no vibrational, surface or interface energy.", "known_errors": ["The checks against measurements give mean differences, for r²SCAN+rVV10 unless another method is named. Our marks were set beforehand. A value's is in brackets, and changes between compositions or stresses have to be within 50% of their size, with 80% going the right way.", "The lattice constant a, against AlScN and GaScN films: 0.8% off on 13 values (mark 1%); the changes are 31% off; 9 of 9 go the right way. This met our marks.", "The ratio c/a, against AlScN, AlBN, GaScN and ZnMgO films: 0.9% off on 20 values (mark 1.5%); the changes are 33% off; 12 of 12 go the right way. This met our marks.", "The HSE06 gap, against AlScN, AlBN, AlYN and ZnMgO films: 12% off on 13 values (mark 10%); the changes are 39% off; 7 of 8 go the right way. This missed our marks.", "The dopant's share past which rock salt is lower than wurtzite, against where it first appears in films: 33% off on 4 values (mark 25%). This missed our marks. It's 49% against 35 to 40% in AlScN, 37% against 58% in ZnMgO, and 19% against 30% in AlCrN.", "Other dopants weren't checked, nor the effects of vacancies or strain.", "VASP's r²SCAN+rVV10 differs by 1% on 7 energies (of 339 meV per formula unit on average).", "In undoped crystals, on 33 energies (of 350 meV per formula unit on average), the differences from the RPA are 3% for r²SCAN+rVV10, 5% for r²SCAN, 9% for PBEsol, 6% for LDA and 4% for HSE06.", "A doped cell's stress-free phases are searched twice, the second time harder. So a lower form may remain.", "Another quasi-random arrangement of the dopants changed 36 energies between phases by 5% on average, and 27 meV per formula unit at most."], "energy_over_the_wurtzite_phase_meV_per_formula_unit": {"layered hexagonal (held flat)": {"r²SCAN+rVV10": 59.7, "r²SCAN": 71.3, "PBEsol": 73.1, "LDA": 69.9, "HSE06": 84.8, "methods_agree_on_the_sign": "yes"}, "rock salt": {"r²SCAN+rVV10": 50.0, "r²SCAN": 100.7, "PBEsol": 111.0, "LDA": 92.6, "HSE06": 153.9, "methods_agree_on_the_sign": "yes"}, "zinc blende": {"r²SCAN+rVV10": 25.1, "r²SCAN": 25.6, "PBEsol": 21.5, "LDA": 20.6, "HSE06": 30.4, "methods_agree_on_the_sign": "yes"}}, "lowest_of_these": {"r²SCAN+rVV10": "wurtzite", "r²SCAN": "wurtzite", "PBEsol": "wurtzite", "LDA": "wurtzite", "HSE06": "wurtzite"}, "changes": {"from": "ZnO with Mg on 25% of the cation sites, stress-free", "the wurtzite phase's own energy, in meV per formula unit": {"r²SCAN+rVV10": -0.1, "r²SCAN": -0.1, "PBEsol": -0.1, "LDA": -0.1, "HSE06": 0.0, "methods_agree_on_the_sign": "too close to tell"}, "the layered hexagonal (held flat) phase's energy over the wurtzite phase's, in meV per formula unit": {"r²SCAN+rVV10": 0.0, "r²SCAN": 0.1, "PBEsol": 0.0, "LDA": 0.1, "HSE06": 0.0, "methods_agree_on_the_sign": "too close to tell"}, "the rock salt phase's energy over the wurtzite phase's, in meV per formula unit": {"r²SCAN+rVV10": -0.1, "r²SCAN": -0.1, "PBEsol": -0.2, "LDA": -0.1, "HSE06": 0.0, "methods_agree_on_the_sign": "too close to tell"}, "the zinc blende phase's energy over the wurtzite phase's, in meV per formula unit": {"r²SCAN+rVV10": 0.3, "r²SCAN": 0.3, "PBEsol": 0.3, "LDA": 0.3, "HSE06": 0.2, "methods_agree_on_the_sign": "too close to tell"}, "the wurtzite phase's gap, in eV": {"r²SCAN+rVV10": -0.01, "r²SCAN": -0.01, "PBEsol": 0.0, "LDA": -0.01, "HSE06": -0.01, "methods_agree_on_the_sign": "too close to tell"}, "the wurtzite phase's last filled and first empty levels, in eV": {"HSE06": [0.01, 0.0]}}, "phases": {"wurtzite": {"search": "PET-MAD relaxed 51 starts, of which 51 kept this phase, and r²SCAN+rVV10 refined 2.", "r²SCAN+rVV10": {"a_A": 3.235, "c_A": 5.169, "c_over_a": 1.598, "mean_u": 0.3821, "least_and_most_buckling_of_a_column_A": [0.6, 0.61], "volume_per_cation_site_A3": 23.42, "by_element": {"Zn": {"coordination": 4.0, "bond_A": 1.97, "bader_charge_e": 1.28}, "Mg": {"coordination": 4.0, "bond_A": 1.96, "bader_charge_e": 1.74}, "O": {"coordination": 4.0, "bond_A": 1.967, "bader_charge_e": -1.39}}}, "r²SCAN": {"a_A": 3.244, "c_A": 5.185}, "PBEsol": {"a_A": 3.24, "c_A": 5.189}, "LDA": {"a_A": 3.2, "c_A": 5.129}, "gap_eV": {"r²SCAN+rVV10": 1.82, "r²SCAN": 1.86, "PBEsol": 1.29, "LDA": 1.39, "HSE06": 3.14}}, "layered hexagonal (held flat)": {"r²SCAN+rVV10": {"a_A": 3.434, "c_A": 4.358, "c_over_a": 1.269, "mean_u": 0.5, "least_and_most_buckling_of_a_column_A": [0.0, 0.0], "volume_per_cation_site_A3": 22.25, "by_element": {"Zn": {"coordination": 4.6, "bond_A": 2.033, "bader_charge_e": 1.3}, "Mg": {"coordination": 4.8, "bond_A": 2.028, "bader_charge_e": 1.74}, "O": {"coordination": 4.6, "bond_A": 2.032, "bader_charge_e": -1.41}}}, "r²SCAN": {"a_A": 3.441, "c_A": 4.378}, "PBEsol": {"a_A": 3.437, "c_A": 4.391}, "LDA": {"a_A": 3.398, "c_A": 4.327}, "gap_eV": {"r²SCAN+rVV10": 1.79, "r²SCAN": 1.83, "PBEsol": 1.25, "LDA": 1.37, "HSE06": 3.06}, "last_filled_and_first_empty_levels'_shifts_from_the_wurtzite_phase_eV": {"HSE06": [0.18, 0.1]}}, "rock salt": {"search": "PET-MAD relaxed 51 starts, of which 51 kept this phase, and r²SCAN+rVV10 refined 2.", "r²SCAN+rVV10": {"a_A": 4.24, "volume_per_cation_site_A3": 19.06, "by_element": {"Zn": {"coordination": 6.0, "bond_A": 2.125, "bader_charge_e": 1.33}, "Mg": {"coordination": 6.0, "bond_A": 2.104, "bader_charge_e": 1.75}, "O": {"coordination": 6.0, "bond_A": 2.12, "bader_charge_e": -1.43}}}, "r²SCAN": {"a_A": 4.252}, "PBEsol": {"a_A": 4.252}, "LDA": {"a_A": 4.2}, "gap_eV": {"r²SCAN+rVV10": 2.16, "r²SCAN": 2.15, "PBEsol": 1.43, "LDA": 1.67, "HSE06": 3.35}, "last_filled_and_first_empty_levels'_shifts_from_the_wurtzite_phase_eV": {"HSE06": [0.28, 0.49]}}, "zinc blende": {"search": "PET-MAD relaxed 51 starts, of which 51 kept this phase, and r²SCAN+rVV10 refined 2.", "r²SCAN+rVV10": {"a_A": 4.541, "volume_per_cation_site_A3": 23.41, "by_element": {"Zn": {"coordination": 4.0, "bond_A": 1.969, "bader_charge_e": 1.27}, "Mg": {"coordination": 4.0, "bond_A": 1.958, "bader_charge_e": 1.73}, "O": {"coordination": 4.0, "bond_A": 1.966, "bader_charge_e": -1.39}}}, "r²SCAN": {"a_A": 4.554}, "PBEsol": {"a_A": 4.552}, "LDA": {"a_A": 4.495}, "gap_eV": {"r²SCAN+rVV10": 1.72, "r²SCAN": 1.75, "PBEsol": 1.19, "LDA": 1.29, "HSE06": 3.01}, "last_filled_and_first_empty_levels'_shifts_from_the_wurtzite_phase_eV": {"HSE06": [0.01, -0.11]}}}, "r²SCAN+rVV10_structure_of_the_wurtzite_phase": {"cell_A": [[9.705, 0.0, 0.0], [0.0, 11.206, 0.0], [0.0, 0.0, 10.338]], "fractional_positions": {"Zn": "0.9999 0.9998 0.9997; 0.1673 0.2505 0.9988; 0.0010 0.1667 0.2488; 0.1670 0.4183 0.2497; 0.9988 0.9990 0.4996; 0.1667 0.2508 0.4988; 0.0008 0.1671 0.7495; 0.1667 0.4163 0.7506; 0.1660 0.7504 0.9987; 0.9996 0.6657 0.2493; 0.1661 0.9170 0.2504; 0.9998 0.5001 0.5010; 0.1663 0.7498 0.4990; 0.0010 0.6684 0.7499; 0.1667 0.9176 0.7499; 0.3346 0.1676 0.2500; 0.4987 0.2517 0.5021; 0.3325 0.1665 0.7511; 0.5008 0.4161 0.7517; 0.3325 0.6656 0.2503; 0.4996 0.9171 0.2530; 0.3330 0.5002 0.5018; 0.3350 0.6685 0.7510; 0.6642 0.0004 0.9999; 0.8319 0.2484 0.0001; 0.6646 0.1666 0.2511; 0.8342 0.4169 0.2494; 0.6669 0.9989 0.5008; 0.8346 0.2498 0.4990; 0.8332 0.4152 0.7498; 0.6669 0.5004 0.9998; 0.8332 0.7484 0.9999; 0.6683 0.6656 0.2515; 0.6671 0.4985 0.5005; 0.8343 0.7504 0.5004; 0.8334 0.9165 0.7504", "Mg": "0.9988 0.4988 0.9982; 0.3327 0.0004 0.0004; 0.5011 0.2499 0.9989; 0.4995 0.4168 0.2503; 0.3321 0.0017 0.4998; 0.3323 0.5012 0.9980; 0.5012 0.7512 0.0018; 0.4999 0.7491 0.4996; 0.5000 0.9161 0.7498; 0.6691 0.1658 0.7482; 0.8329 0.9169 0.2483; 0.6674 0.6654 0.7494", "O": "0.9993 0.9998 0.1908; 0.1672 0.2509 0.1907; 0.0006 0.1660 0.4401; 0.1666 0.4175 0.4409; 0.9996 0.0001 0.6908; 0.1672 0.2503 0.6901; 0.0001 0.1668 0.9406; 0.1662 0.4175 0.9414; 0.0000 0.4998 0.1883; 0.1664 0.7501 0.1906; 0.9999 0.6663 0.4405; 0.1669 0.9171 0.4414; 0.9999 0.5005 0.6922; 0.1677 0.7506 0.6905; 0.0000 0.6654 0.9410; 0.1669 0.9173 0.9410; 0.3333 0.0002 0.1910; 0.5003 0.2513 0.1892; 0.3335 0.1673 0.4411; 0.4994 0.4172 0.4402; 0.3343 0.0000 0.6903; 0.5012 0.2492 0.6934; 0.3344 0.1664 0.9422; 0.4989 0.4167 0.9432; 0.3343 0.4998 0.1886; 0.5006 0.7500 0.1924; 0.3336 0.6665 0.4414; 0.4981 0.9162 0.4443; 0.3339 0.5005 0.6931; 0.5023 0.7501 0.6903; 0.3348 0.6679 0.9424; 0.4979 0.9163 0.9402; 0.6661 0.9999 0.1915; 0.8326 0.2494 0.1914; 0.6658 0.1668 0.4429; 0.8340 0.4164 0.4405; 0.6662 0.9995 0.6920; 0.8341 0.2494 0.6900; 0.6659 0.1664 0.9383; 0.8328 0.4157 0.9410; 0.6662 0.4994 0.1916; 0.8333 0.7504 0.1911; 0.6668 0.6662 0.4431; 0.8327 0.9164 0.4385; 0.6670 0.4994 0.6914; 0.8332 0.7497 0.6914; 0.6655 0.6670 0.9396; 0.8323 0.9164 0.9423"}}, "run_times": ["one phase's search with PET-MAD, and its r²SCAN+rVV10 relaxations in our DFT code, 3 runs (96 atoms): 48 to 57 s each on 16 vCPUs (AMD EPYC).", "one phase's search with PET-MAD, and its r²SCAN+rVV10 relaxations in our DFT code, 3 runs (96 atoms): 120 to 188 s each on 8 vCPUs (AMD EPYC, Intel Xeon).", "one route's r²SCAN+rVV10 relaxations and elastic bands in our DFT code, with starts and steps from PET-MAD (96 atoms): 252 s on 16 vCPUs (AMD EPYC).", "r²SCAN+rVV10 single points in our DFT code, with a search for lower electronic states and Bader charges (96 atoms): 766 s on 8 vCPUs (AMD EPYC).", "the phases, bands and saddle relaxed again in r²SCAN, in our DFT code, with steps from PET-MAD (96 atoms): 576 s on 8 vCPUs (Intel Xeon).", "r²SCAN single points in our DFT code, with a search for lower electronic states (96 atoms): 112 s on 8 vCPUs (AMD EPYC).", "the phases, bands and saddle relaxed again in PBEsol, in our DFT code, with steps from PET-MAD (96 atoms): 829 s on 8 vCPUs (Intel Xeon).", "PBEsol single points in our DFT code, with a search for lower electronic states (96 atoms): 85 s on 8 vCPUs (AMD EPYC).", "the phases, bands and saddle relaxed again in LDA, in our DFT code, with steps from PET-MAD (96 atoms): 796 s on 8 vCPUs (Intel Xeon).", "LDA single points in our DFT code, with a search for lower electronic states (96 atoms): 173 s on 8 vCPUs (AMD EPYC).", "HSE06 single points in our DFT code, with a search for lower electronic states (96 atoms): 41 s on one H100."]}